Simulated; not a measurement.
{"formula": "CeV2F8", "space_group": "C2/m", "property": "band gap", "method": {"name": "HSE06, without phonons or spin–orbit coupling", "program": "dft", "known_error": "In our tests HSE06 left no gap in two magnets that are measured to have one of about 1 eV or more."}, "notes": ["The calculation keeps the crystal's symmetry, so it could miss a gap that needs orbitals or charges to order, or atoms to pair.", "The remaining notes are on the crystal's structure and ground state.", "r²SCAN+U can choose the wrong magnetic order, or give one to a crystal that really has none."], "caution": "The crystal's structure or ground state is in some doubt; see the notes after the results.", "values": {"band_gap_eV": 0.0, "sizes_of_the_largest_moments_within_atomic_spheres_μB": {"V": 1.87, "Ce": 0.94}}, "structure": {"cell": {"a": 9.55, "b": 7.743, "c": 4.097, "beta": 100.84}, "sites": [["Ce", "2a", 0, 0, 0], ["V", "4i", 0.3735, 0, 0.7154], ["F", "4i", 0.1598, 0, 0.6439], ["F", "4i", 0.3998, 0, 0.2301], ["F", "8j", 0.1195, 0.2506, 0.2337]], "relaxed_in": "r²SCAN+U (U = 1 eV on Ce and 1 eV on V)", "starting_structure": "a calculated one from the Alexandria database"}, "ground_state": {"method": "r²SCAN+U", "program": "dft", "energy_above_hull_meV_per_atom": 119, "band_gap_eV": 0.0, "magnetic_order": "ferrimagnetic", "kind_of_order_is_decided_in_this_method": false}, "notes_on_the_results": {"notes": ["It isn't counted as a half-metal in HSE06: the minority spin has a gap of 2.30 eV, but the Fermi level lies at or beyond its lower edge.", "The remaining notes are on the crystal's structure and ground state.", "The crystal's relaxation moved far from the starting structure.", "The magnetic order is undecided, since the lowest states are too close to rank with confidence.", "Against the structure on which the magnetic orders were first compared, the lowest one's relaxation strains the crystal by up to 1.2%.", "The ground state's Fermi level lies about 0.2 eV below a gap of about 1.7 eV, with 1 hole between them for every 11 atoms.", "The crystal comes out as a metal with its U, which suits insulators: a U favours moments, and an order of charges or orbitals that would open a gap can be missed."]}, "run_times": {"this_property": ["HSE06 single point with band energies, 2 runs (11 atoms, 112 k-points, bands at 7 k-points, spin-polarised): 19 min to 4.2 h each on 16 vCPUs (Intel Xeon).", "PBEsol+U single point, with its SCF unconverged (11 atoms, 18 k-points, spin-polarised): 99 s on 4 vCPUs (Intel Xeon).", "PBEsol+U single point, 2 runs (11 atoms, 18 k-points, spin-polarised): 20 s to 2.6 min each on 4 vCPUs (Intel Xeon).", "PBEsol+U search for the lowest filling of the orbitals (11 atoms, 18 k-points, spin-polarised, light settings): 3.7 min on 4 vCPUs (Intel Xeon).", "Together these used 72 vCPU-hours."]}}